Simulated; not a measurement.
{"formula": "LaAgAuSi2", "space_group": "I-4m2", "property": "Bader charges", "method": {"name": "r²SCAN, with Bader's analysis of the density", "program": "our DFT code", "known_error": "In our tests on over 100 crystals, our DFT code's and VASP's mean charges of an element differed by 0.01 e in the median, and by about 0.3 e at most, in perchlorates, where our DFT code's match a calculation with all the electrons."}, "notes": ["A Bader charge is not an oxidation state: in a salt it's usually smaller, and in an alloy it also counts how the atoms share the space.", "Our own script averages the atoms' charges, and gives any maximum of the density on a bond between two like atoms of a non-metal or metalloid to those atoms.", "Electrons between the atoms, as in an electride, count as an atom's unless the density has a maximum there.", "The values leave out spin–orbit coupling."], "values": {"mean_charges_e": {"La": 1.58, "Ag": -0.29, "Au": -0.93, "Si": -0.18}, "mean_basin_volumes_Å3": {"La": 21.5, "Ag": 18.6, "Au": 22.8, "Si": 17.6}}, "structure": {"cell": {"a": 4.332, "c": 10.448}, "sites": [["La", "2a", 0, 0, 0], ["Ag", "2c", 0, 0.5, 0.25], ["Au", "2d", 0, 0.5, 0.75], ["Si", "4e", 0, 0, 0.3874]], "relaxed_in": "r²SCAN", "starting_structure": "a calculated one from the Open Quantum Materials Database"}, "ground_state": {"method": "r²SCAN", "program": "our DFT code", "energy_above_hull_meV_per_atom": 0, "magnetic_order": "none"}, "run_times": {"this_property": ["Our DFT code, r²SCAN single point with Bader charges (5 atoms, 864 k-points): 20 s on 4 vCPUs (AMD EPYC)."]}}